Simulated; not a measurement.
{"material": "amorphous Ta₀.₉Be₀.₁O₂.₀₁N₀.₂₂ on monolayer WSe₂", "family": "amorphous insulators on monolayer channels", "design": {"channel": "WSe2", "host": "Ta", "guest": "Be", "share": 0.1, "nitrogen": 0.1}, "what": "one cell of amorphous Ta₀.₉Be₀.₁O₂.₀₁N₀.₂₂", "formula": "Be3Ta27N7O60", "method": "Quenched from the melt with the learned potential PET-MAD, which also gave the vibrations, and relaxed with its cell in r²SCAN (our DFT code). The gap with vibrations is from one snapshot, so its difference from the gap at rest is noisy. A gap is at Γ. It passes over one filled level for every 20 anions, and up to as many empty ones that are spread over fewer than ten atoms. The optical permittivity is from r²SCAN in VASP.", "check_against_measurements": {"summary": "This method failed its check, against 20 barriers for holes by photoemission on MoS₂ and WS₂ of one or more layers. A change of insulator was 1.31 eV off (root mean square), where 0.5 was allowed and predicting no change gives 1.28. The values were 1.0 eV off, and the worst, one each of TiO₂ and ZnO, 2.5 eV. Three changes of channel on silica were 0.95 eV off, against 0.57. Six conduction edges by internal photoemission were from 0.4 eV too low to 1.4 eV too high. These figures are from before hydrogen was tethered to the anions in the melt. The channel's gap, which the barrier for electrons subtracts, is unchecked, as are the density, the permittivity and the bonds.", "properties": {}}, "caveats": ["By our own rule, a cell is partly crystallised if its cations' strongest Bragg peak is over half a perfect crystal's. Glassy ones have 0.15 to 0.4 of it, and some lie between.", "The hybrid's gaps of these glasses can miss those of real films by about 2 eV either way. Silica's is 9.9 eV against a measured 8.9 (Afanas'ev and Stesmans, 2000)."], "quench_ps": 14.1, "partly_crystallised": false, "density_g_cm3": 7.157, "optical_permittivity_zz": 4.31, "gap_ev": {"r2scan": 3.272, "hse06": 4.163, "dielectric_dependent_pbe0": 4.773, "dielectric_dependent_pbe0_with_vibrations": 4.8}, "cations": {"Be": {"anions_around": 3.667, "median_bond_angstrom": 1.615}, "Ta": {"anions_around": 5.741, "median_bond_angstrom": 1.973}}, "largest_force_left_ev_angstrom": 0.016, "structure_from_learned_potential": {"lattice_angstrom": [[11.142, 0.0, 0.0], [0.0, 11.142, 0.0], [0.0, 0.0, 11.142]], "sites_fractional": [["O", 0.1855, 0.5709, 0.7714], ["Ta", 0.4412, 0.8121, 0.9798], ["N", 0.298, 0.9528, 0.0143], ["O", 0.9449, 0.9313, 0.7142], ["Ta", 0.8008, 0.8039, 0.3985], ["O", 0.255, 0.4333, 0.2525], ["N", 0.3914, 0.4949, 0.0588], ["Ta", 0.421, 0.0433, 0.1457], ["O", 0.9764, 0.3243, 0.6301], ["O", 0.2108, 0.3218, 0.6815], ["Ta", 0.0948, 0.4557, 0.6882], ["O", 0.3682, 0.5509, 0.4306], ["O", 0.6284, 0.0159, 0.7397], ["O", 0.0786, 0.7676, 0.8507], ["O", 0.5617, 0.2519, 0.6771], ["Ta", 0.0581, 0.2616, 0.9534], ["Ta", 0.0771, 0.9087, 0.5724], ["Ta", 0.3764, 0.3908, 0.3667], ["O", 0.282, 0.2342, 0.3477], ["Ta", 0.6401, 0.2566, 0.263], ["O", 0.9404, 0.3099, 0.0598], ["O", 0.6173, 0.8373, 0.925], ["O", 0.3597, 0.7348, 0.1306], ["Be", 0.3028, 0.6201, 0.0552], ["N", 0.4221, 0.359, 0.8254], ["O", 0.3145, 0.6917, 0.9241], ["O", 0.2111, 0.1597, 0.8908], ["O", 0.19, 0.9312, 0.7345], ["O", 0.4055, 0.3324, 0.5279], ["O", 0.9707, 0.1666, 0.8346], ["O", 0.6579, 0.497, 0.93], ["O", 0.9466, 0.5509, 0.1534], ["Ta", 0.6098, 0.3508, 0.8376], ["N", 0.62, 0.1775, 0.425], ["N", 0.5847, 0.1077, 0.1973], ["N", 0.5139, 0.3799, 0.2677], ["O", 0.2605, 0.9886, 0.2366], ["O", 0.7125, 0.3792, 0.1445], ["O", 0.7267, 0.6731, 0.7719], ["O", 0.356, 0.1996, 0.1175], ["Ta", 0.3688, 0.344, 0.9961], ["Ta", 0.148, 0.9742, 0.1045], ["Be", 0.2987, 0.9241, 0.3641], ["O", 0.1259, 0.664, 0.3551], ["O", 0.1963, 0.9297, 0.461], ["O", 0.1929, 0.3404, 0.047], ["Ta", 0.233, 0.7369, 0.7752], ["O", 0.1707, 0.6138, 0.0995], ["Ta", 0.5702, 0.4953, 0.1056], ["Ta", 0.4709, 0.7604, 0.2637], ["O", 0.3858, 0.8631, 0.8181], ["O", 0.8127, 0.4991, 0.3146], ["O", 0.4417, 0.9691, 0.3242], ["O", 0.8703, 0.7275, 0.2716], ["O", 0.5304, 0.6093, 0.2398], ["O", 0.4944, 0.0379, 0.9718], ["O", 0.1612, 0.5153, 0.5418], ["Ta", 0.9477, 0.8794, 0.8738], ["Ta", 0.1815, 0.2809, 0.222], ["O", 0.0725, 0.0888, 0.5867], ["O", 0.0647, 0.8389, 0.1631], ["O", 0.7599, 0.6775, 0.5158], ["Be", 0.8204, 0.6021, 0.2136], ["O", 0.3749, 0.108, 0.7141], ["O", 0.7203, 0.6185, 0.1108], ["O", 0.0571, 0.3899, 0.8525], ["O", 0.5316, 0.6597, 0.0023], ["Ta", 0.7818, 0.5767, 0.6524], ["O", 0.5141, 0.8788, 0.1352], ["O", 0.8112, 0.9827, 0.9278], ["O", 0.3318, 0.6999, 0.6324], ["O", 0.5386, 0.3263, 0.0217], ["O", 0.0374, 0.3332, 0.2857], ["O", 0.9401, 0.8609, 0.4793], ["Ta", 0.3707, 0.276, 0.6816], ["O", 0.8114, 0.2461, 0.2967], ["Ta", 0.9539, 0.1674, 0.6685], ["O", 0.5819, 0.9763, 0.5261], ["Ta", 0.6571, 0.0432, 0.8982], ["O", 0.8037, 0.1314, 0.6005], ["O", 0.699, 0.4389, 0.6995], ["O", 0.1225, 0.7483, 0.6091], ["O", 0.3414, 0.7766, 0.376], ["Ta", 0.2483, 0.6556, 0.489], ["Ta", 0.6368, 0.1227, 0.5952], ["Ta", 0.6099, 0.0095, 0.3572], ["Ta", 0.7002, 0.6835, 0.9474], ["O", 0.7766, 0.9681, 0.3498], ["Ta", 0.2908, 0.0197, 0.8359], ["O", 0.0523, 0.9781, 0.9599], ["O", 0.6222, 0.8104, 0.3495], ["O", 0.9422, 0.5538, 0.6776], ["O", 0.1056, 0.1405, 0.129], ["Ta", 0.8806, 0.3798, 0.2193], ["O", 0.8556, 0.7531, 0.9545], ["Ta", 0.0611, 0.6695, 0.2013], ["N", 0.6888, 0.2118, 0.8819]]}, "structure_after_r2scan": {"lattice_angstrom": [[11.242, 0.296, 0.0], [0.296, 11.135, 0.133], [0.0, 0.133, 11.075]], "sites_fractional": [["O", 0.1961, 0.5421, 0.7733], ["Ta", 0.4533, 0.8269, 0.9753], ["N", 0.3178, 0.9738, 0.0256], ["O", 0.9463, 0.9018, 0.7484], ["Ta", 0.7852, 0.7974, 0.401], ["O", 0.2584, 0.4332, 0.2414], ["N", 0.3985, 0.51, 0.0531], ["Ta", 0.4563, 0.0637, 0.13], ["O", 0.9919, 0.3254, 0.5996], ["O", 0.2037, 0.3231, 0.6753], ["Ta", 0.0871, 0.4567, 0.6722], ["O", 0.3498, 0.5561, 0.4209], ["O", 0.682, 0.0062, 0.7422], ["O", 0.0806, 0.7391, 0.8743], ["O", 0.5496, 0.2351, 0.6885], ["Ta", 0.0624, 0.2712, 0.9427], ["Ta", 0.0435, 0.8799, 0.6018], ["Ta", 0.3746, 0.3958, 0.3678], ["O", 0.2879, 0.2371, 0.3481], ["Ta", 0.6504, 0.2614, 0.2765], ["O", 0.9448, 0.313, 0.0565], ["O", 0.6331, 0.8456, 0.9285], ["O", 0.3619, 0.7504, 0.1245], ["Be", 0.312, 0.6387, 0.0508], ["N", 0.4168, 0.3576, 0.8258], ["O", 0.3277, 0.715, 0.9106], ["O", 0.2109, 0.1729, 0.8832], ["O", 0.1957, 0.8957, 0.7331], ["O", 0.4001, 0.3323, 0.5311], ["O", 0.9768, 0.1744, 0.8223], ["O", 0.6562, 0.4944, 0.9319], ["O", 0.9552, 0.555, 0.1509], ["Ta", 0.6054, 0.3516, 0.8442], ["N", 0.6237, 0.1808, 0.4352], ["N", 0.6035, 0.117, 0.2068], ["N", 0.5164, 0.3851, 0.2725], ["O", 0.2019, 0.9514, 0.2611], ["O", 0.7144, 0.3779, 0.1488], ["O", 0.7306, 0.669, 0.7748], ["O", 0.3601, 0.2111, 0.1186], ["Ta", 0.3678, 0.3591, 0.9959], ["Ta", 0.1603, 0.9798, 0.1032], ["Be", 0.2473, 0.8876, 0.3736], ["O", 0.1221, 0.6792, 0.3321], ["O", 0.1698, 0.8565, 0.4811], ["O", 0.1925, 0.3513, 0.0359], ["Ta", 0.2202, 0.7062, 0.7762], ["O", 0.1794, 0.6281, 0.0868], ["Ta", 0.5737, 0.4989, 0.1063], ["Ta", 0.4691, 0.7698, 0.2593], ["O", 0.4162, 0.9154, 0.8298], ["O", 0.8216, 0.498, 0.3112], ["O", 0.4371, 0.9895, 0.2965], ["O", 0.861, 0.7326, 0.2701], ["O", 0.5328, 0.6176, 0.2386], ["O", 0.5366, 0.0638, 0.9798], ["O", 0.1495, 0.5239, 0.5296], ["Ta", 0.9687, 0.8656, 0.9155], ["Ta", 0.1921, 0.2825, 0.2166], ["O", 0.0574, 0.0569, 0.5862], ["O", 0.0414, 0.8463, 0.1043], ["O", 0.7355, 0.6681, 0.5106], ["Be", 0.8271, 0.6036, 0.2129], ["O", 0.3398, 0.1041, 0.7036], ["O", 0.7237, 0.6119, 0.1115], ["O", 0.0394, 0.3995, 0.8404], ["O", 0.5395, 0.6687, 0.9984], ["Ta", 0.7645, 0.5697, 0.65], ["O", 0.5266, 0.8817, 0.129], ["O", 0.8409, 0.9875, 0.9619], ["O", 0.3172, 0.6942, 0.628], ["O", 0.5391, 0.33, 0.0218], ["O", 0.045, 0.3274, 0.2827], ["O", 0.912, 0.8419, 0.5049], ["Ta", 0.3624, 0.2694, 0.6848], ["O", 0.823, 0.247, 0.3054], ["Ta", 0.96, 0.176, 0.6563], ["O", 0.5689, 0.986, 0.539], ["Ta", 0.6919, 0.0453, 0.9019], ["O", 0.8061, 0.1543, 0.605], ["O", 0.6793, 0.4368, 0.6989], ["O", 0.0933, 0.7169, 0.635], ["O", 0.3441, 0.7811, 0.3763], ["Ta", 0.2304, 0.669, 0.4841], ["Ta", 0.6415, 0.1209, 0.6062], ["Ta", 0.5948, 0.0148, 0.3683], ["Ta", 0.7068, 0.6849, 0.9487], ["O", 0.7617, 0.9658, 0.3639], ["Ta", 0.2663, 0.0116, 0.8357], ["O", 0.1027, 0.9766, 0.9293], ["O", 0.6086, 0.8197, 0.3557], ["O", 0.9246, 0.5392, 0.6635], ["O", 0.119, 0.1449, 0.1175], ["Ta", 0.8871, 0.3749, 0.2182], ["O", 0.8601, 0.7452, 0.9691], ["Ta", 0.0579, 0.6796, 0.1781], ["N", 0.7036, 0.2148, 0.8781]]}, "run_times": ["r²SCAN and HSE06 on the channel in our DFT code, 2 runs (3 to 12 atoms): 24 to 45 s each on 16 vCPUs (AMD EPYC, Intel Xeon).", "melt, quench and vibrations of the glass with PET-MAD, 6 runs (97 atoms): 979 to 2,559 s each on 4 vCPUs (AMD EPYC, Intel Xeon).", "r²SCAN relaxation of the glass in our DFT code, 6 runs (97 atoms): 176 to 738 s each on 16 vCPUs (AMD EPYC, Intel Xeon).", "levels of the glass in our DFT code, once with HSE06 and twice with dielectric-dependent PBE0, 6 runs (97 atoms): 195 to 451 s each on 16 vCPUs (AMD EPYC).", "melt and quench of the film with PET-MAD, 16 runs (138 atoms): 1,253 to 2,501 s each on 4 vCPUs (AMD EPYC, Intel Xeon).", "relaxation of the sheet on the film with PET-MAD and D3, 16 runs (174 atoms): 424 to 708 s each on 4 vCPUs (AMD EPYC, Intel Xeon).", "r²SCAN+rVV10 relaxation of the stack in our DFT code, 16 runs (174 atoms): 92 to 639 s each on 16 vCPUs (AMD EPYC, Intel Xeon)."]}